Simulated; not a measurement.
{"property": "core-level binding energies and their shifts (XPS)", "surface": "bare RuAl(110)", "species": "AlH3(NMe3) (trihydrido(trimethylamine)aluminium), adsorbed whole. Its Al is bonded to 2 Ru of the surface; 2 of its H are each bonded to 1 Ru of the surface.", "structure_from": "r²SCAN+rVV10 in our DFT code relaxed it, after a search with a learned potential. It's the lowest structure found in which the adsorbate stays whole, and its reactions, which may lead lower, weren't searched for. In that functional it lies at -4.13 eV from the clean slab and the free adsorbate.", "series": ["Core levels after adsorption of compounds of Al on bare RuAl(110), changing the ligands", "Core levels after adsorption of AlH3(NMe3) on bare silicides and aluminides, changing the compound"], "slab": "The slab was cut from the bulk crystal, with 4 atomic layers. The lowest 2 are held at the bulk's places. Here its cell has 32 Ru, 33 Al, 12 H, 3 C and N in all, on 1.00 nm², which makes 1.00 of the added species per nm².", "definition": "A binding energy is the energy that takes one electron out of that atom's core shell, with the other electrons relaxed and the nuclei held, as in the main line of an X-ray photoelectron spectrum (XPS). It counts from the Fermi level. For a shift from a gas, the clean face's work function is added. A shift is this line less the other, so that a positive one is a higher binding energy. Its initial-state part is the change in the depth of the shell's Kohn–Sham level without a hole, and its final-state part is the rest, which is negative where the hole is better screened. Satellites, multiplets and vibrations are left out.", "method": "Plane-wave PAW DFT in VASP 6.6.1, in r²SCAN, RPBE and PBEsol, all on that one structure, with a cutoff of 450 eV, real-space projectors, Gaussian smearing of 0.15 eV, a Γ-centred 3×3 mesh, and the Coulomb kernel cut off across the vacuum. The PAW files are Ru, Al_GW, H, C and N_GW. Each energy is the difference of two self-consistent total energies, with and without the hole (ΔSCF). The hole is spherical and has no spin, and the rest of the core is frozen. The runs have no spin. The electron goes to the Fermi level. Our own classical correction, for a charge and its mirror image with the calculated dipole, takes out the repulsion of the hole's periodic images. Charges are Bader's, from critic2, and count the hole's own. They're only a rough guide to a shift, since a hole makes its atom's basin swell, and the border between two atoms of one element moves easily. So a species' gain of Bader electrons overstates what the hole draws from the slab, most of all where its atom is bonded to the surface. A bond here is a distance within about 0.4 Å of the sum of two covalent radii. For H that is 0.3 Å, but one of the species' that bridges to the surface stays bonded until it's about a fifth further off than in the free molecule.", "scale": "The calculation gives only differences, so each functional is made to match one measured line of each element, which no shift depends on: Al 2p3/2 at 72.7 eV from the Fermi level in aluminium (as given by Preobrajenski et al., 2021); N 1s at 405.52 eV in NH3 gas (as given by Jana and Herbert, 2023); C 1s at 290.84 eV in CH4 gas (as given by Wang and Chong, 2025); Ru 3d5/2 at 280 eV from the Fermi level in ruthenium (as given by the X-Ray Data Booklet).", "known_errors": "Our lab check was on faces of metals, clean and with atoms or small molecules. r²SCAN missed 19 measured shifts of the substrate's own top atoms by 0.07 eV on average, or 20% of their mean size (RPBE by 0.06 eV and PBEsol by 0.06 eV), and by 0.1 at most, and had the right sign in 15 of the 15 of 0.2 eV or more. It missed 34 binding energies by 0.20 eV on average, or 0.05% (RPBE by 0.26 eV and PBEsol by 0.27 eV), and by 0.7 at most. In a change of those from one species or surface to another it missed by 0.29 eV, or 23% of the changes' mean size. That met our own marks. It had no case like this one, with such a species on this sort of substrate, so these values' errors may be larger. The scale of Al and Ru is set in a metallic crystal, and carries over to other materials less well. On such scales r²SCAN's binding energies of gases were off from measurements by -0.1 to +0.1 eV for Sn, -1.2 to -0.3 eV for Ti, -1.1 to -0.3 eV for Cr, +0.3 to +0.4 eV for Fe and +0.2 to +0.9 eV for Co (at most 0.3%), and no other element was tested. A distance between such a line and another element's has that error too, and shifts between like compounds should be surer. On the molecules by which we chose the PAW files, r²SCAN's shifts differed on average from those of all-electron PySCF, whose whole core relaxes, by 0.15 eV for Al (6%; 6 molecules; 0.09 eV in the final-state part alone), 0.04 eV for N (1%; 8 molecules; 0.02 eV in the final-state part alone), 0.05 eV for C (1%; 10 molecules; 0.03 eV in the final-state part alone) and 0.34 eV for Ru (5%; 3 molecules; 0.07 eV in the final-state part alone). In tests on Al, Cu or Ru, a line moved by 0.02 eV on average and 0.07 at most with the holes twice as far apart, at the same coverage (6 holes, in PBEsol); by 0.01 eV on average and 0.02 at most with a finer k-mesh (6 holes, in PBEsol); by 0.04 eV on average and 0.14 at most with a cutoff of 600 eV and exact projectors (6 holes, in r²SCAN). At the top of a tall species the holes' distance moved one by 0.11 eV. No thicker slab of a metal was tested. No shift of a surface species from a free molecule was checked against measurements, and such a one also has the error of the face's vacuum level. The lines are for this coverage, and include the field of the species in the other cells. In three PBEsol tests outside metals, a quarter of the coverage moved a line by 0.14 to 0.37 eV, or 14 to 27% of the species' change to the vacuum level. A line also depends on its structure: bonds 0.02 Å shorter moved one molecule's Hf 4f by 0.22 eV.", "doubts_on_the_structure": ["It counts as whole, but has 2 Al–H bonds stretched by over 18%, and so has gone part of the way to a reaction."], "substrate": {"about": "Its own lines are of a hole in a supercell of 128 atoms of the bulk crystal, at the slab's calculated lattice. The scales' crystals have lattices of their own, so even a pure metal's line can differ a little from the one that sets its scale.", "binding_energy_eV": {"Ru 3d5/2": {"r²SCAN": 278.67, "RPBE": 278.71, "PBEsol": 278.68}, "Al 2p3/2": {"r²SCAN": 71.62, "RPBE": 71.71, "PBEsol": 71.67}}, "clean_face's_work_function_eV": {"r²SCAN": 4.75, "RPBE": 4.58, "PBEsol": 4.8}, "work_function_with_the_species_in_r²SCAN_eV": 3.45}, "lines": [{"line": "Al 2p3/2", "atom": "Al1", "which_is": "Al in AlH3(NMe3), bonded to 3 H and N, and to 2 Ru of the surface", "atoms_like_it_with_itself": 1, "bond_lengths_ang": {"H": [1.61, 1.93, 1.93], "N": [2.09], "surface Ru": [2.52, 2.52]}, "height_over_the_clean_face's_outermost_heavy_atom_ang": 2.1, "binding_energy_eV": {"r²SCAN": 72.76, "RPBE": 72.81, "PBEsol": 72.71}, "shifts": [{"from": "the substrate's own line", "eV": {"r²SCAN": 1.15, "RPBE": 1.11, "PBEsol": 1.04}, "initial-state_part_in_r²SCAN_eV": 0.76, "final-state_part_in_r²SCAN_eV": 0.39}, {"from": "free AlH3(NMe3)'s Al bonded to 3 H and N", "eV": {"r²SCAN": -0.97, "RPBE": -1.06, "PBEsol": -0.91}, "initial-state_part_in_r²SCAN_eV": 1.76, "final-state_part_in_r²SCAN_eV": -2.73}], "in_r²SCAN": {"bader_charge_without_and_with_the_hole_e": [2.14, 1.38], "species'_gain_of_bader_electrons_with_the_hole": 1.32, "correction_for_the_hole's_images_already_included_eV": -0.02}}, {"line": "N 1s", "atom": "N2", "which_is": "N in AlH3(NMe3), bonded to 3 C and Al", "atoms_like_it_with_itself": 1, "bond_lengths_ang": {"C": [1.48, 1.48, 1.48], "Al": [2.09]}, "height_over_the_clean_face's_outermost_heavy_atom_ang": 3.6, "doubt": "With a hole in every cell the work function is under 2 eV, so the species probably draws too many electrons. In one such test, putting the holes twice as far apart cut those by 30%, and the line by 0.11 eV.", "binding_energy_eV": {"r²SCAN": 401.06, "RPBE": 401.08, "PBEsol": 401.12}, "shifts": [{"from": "free AlH3(NMe3)'s N bonded to 3 C and Al", "eV": {"r²SCAN": -0.76, "RPBE": -0.86, "PBEsol": -0.78}, "initial-state_part_in_r²SCAN_eV": 0.95, "final-state_part_in_r²SCAN_eV": -1.71}], "in_r²SCAN": {"bader_charge_without_and_with_the_hole_e": [-1.27, -1.2], "species'_gain_of_bader_electrons_with_the_hole": 0.54, "correction_for_the_hole's_images_already_included_eV": -0.18}}, {"line": "C 1s", "atom": "C3", "which_is": "C in AlH3(NMe3), bonded to 3 H and N", "atoms_like_it_with_itself": 3, "bond_lengths_ang": {"H": [1.09, 1.09, 1.09], "N": [1.48]}, "height_over_the_clean_face's_outermost_heavy_atom_ang": 4.5, "doubt": "With a hole in every cell the work function is under 2 eV, so the species probably draws too many electrons. In one such test, putting the holes twice as far apart cut those by 30%, and the line by 0.11 eV. The hole draws much of an electron from the slab, although it lies over 4 Å above the surface. That state may be weak in a spectrum, whose main line would then lie higher.", "binding_energy_eV": {"r²SCAN": 286.82, "RPBE": 286.77, "PBEsol": 286.69}, "shifts": [{"from": "free AlH3(NMe3)'s C bonded to 3 H and N", "eV": {"r²SCAN": -0.58, "RPBE": -0.71, "PBEsol": -0.61}, "initial-state_part_in_r²SCAN_eV": 0.82, "final-state_part_in_r²SCAN_eV": -1.4}], "in_r²SCAN": {"bader_charge_without_and_with_the_hole_e": [0.26, -0.82], "species'_gain_of_bader_electrons_with_the_hole": 0.59, "range_of_the_like_atoms'_initial-state_shifts_from_this_one_eV": [-0.07, 0.0], "correction_for_the_hole's_images_already_included_eV": -0.15}}, {"line": "Ru 3d5/2", "atom": "Ru4", "which_is": "surface Ru bonded to H, 6 Al and 4 Ru, and to Al of the species", "atoms_like_it_with_itself": 2, "bond_lengths_ang": {"H": [1.66], "Al": [2.56, 2.57, 2.58, 2.6, 2.65, 2.69], "Ru": [2.92, 3.06, 3.06, 3.09], "species Al": [2.52]}, "height_over_the_clean_face's_outermost_heavy_atom_ang": 0.1, "binding_energy_eV": {"r²SCAN": 278.99, "RPBE": 279.0, "PBEsol": 278.94}, "shifts": [{"from": "the substrate's own line", "eV": {"r²SCAN": 0.32, "RPBE": 0.29, "PBEsol": 0.26}, "initial-state_part_in_r²SCAN_eV": 0.26, "final-state_part_in_r²SCAN_eV": 0.06}], "in_r²SCAN": {"bader_charge_without_and_with_the_hole_e": [-1.96, -1.78], "correction_for_the_hole's_images_already_included_eV": 0.0}}], "agreement_of_the_functionals": {"shifts_whose_sign_they_agree_on": 5, "shifts_whose_sign_they_disagree_on": 0, "their_mean_span": "0.11 eV, or 14% of the shifts' mean size"}, "clean_face's_top_atoms'_binding_energies_in_r²SCAN_eV": ["Ru bonded to 6 Al and 4 Ru, 0.0 Å deep: 278.53", "Al bonded to 6 Ru and 4 Al, 0.0 Å deep: 71.71", "Al bonded to 8 Ru and 6 Al, 2.1 Å deep: 71.68", "Ru bonded to 8 Al and 6 Ru, 2.1 Å deep: 278.81"], "structure": {"about": "In Å, with z along the outward normal. The atoms with lines are numbered, and the rest of the species and the slab's nearest atoms follow.", "cell_ang": [[11.907, 0.0, 0.0], [-5.954, 8.42, 0.0], [0.0, 0.0, 22.0]], "atoms": ["Al1 0.00 0.00 0.00", "N2 0.01 1.43 1.52", "C3 -1.20 1.17 2.33", "Ru4 1.54 0.17 -1.98", "H -1.89 0.18 -0.36", "H -0.01 -1.20 1.07", "H 1.89 0.15 -0.36", "C 1.21 1.16 2.33", "C 0.01 2.86 1.14", "H 1.22 0.11 2.62", "H 2.10 1.38 1.74", "H 1.20 1.79 3.23", "H -1.22 0.12 2.62", "H -1.19 1.80 3.23", "H -2.09 1.39 1.74", "H 0.01 3.49 2.03", "H 0.90 3.08 0.54", "H -0.88 3.08 0.54", "Ru -1.54 0.17 -1.98", "Al 2.98 2.28 -2.11", "Al 2.97 -1.96 -2.10", "Al 0.00 2.22 -2.17", "Al 0.00 -1.92 -2.15", "Al 2.99 0.16 -4.21", "Al 0.00 0.16 -4.18", "Ru 4.46 0.16 -2.12", "Al -2.97 2.29 -2.11", "Al -2.97 -1.96 -2.10", "Ru -4.49 -4.04 -2.13", "Ru 4.49 -4.04 -2.14", "Ru 1.50 2.26 -4.21", "Ru 1.49 -1.94 -4.21", "Ru -4.45 0.16 -2.12"]}, "run_times": ["the ground state of a slab in VASP, in PBEsol and then RPBE and then r²SCAN (81 atoms): 985 s on 16 vCPUs (AMD EPYC).", "a core hole of a slab in VASP, in PBEsol and then RPBE and then r²SCAN, 4 runs (81 atoms): 870 to 1,829 s each on 16 vCPUs (AMD EPYC, Intel Xeon)."]}